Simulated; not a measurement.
{"step": "SiH2N(C(CH3)(NCH3))(CH3)* → SiHN(C(CH3)(NCH3))(CH3)* + H*", "face": "Ru(0001)", "about": "Part of a network of reactions for the thermal atomic layer deposition of Ru on itself. The slab was cut from the crystal at rev-vdW-DF2's lattice (a = 2.711, c = 4.276 Å), and is 6.4 Å thick, with its lowest 50% of atoms held. In rev-vdW-DF2's tests of this slab with Cl, CO and an adatom, a finer k-mesh than the energies' moved an energy of adsorption by up to 0.01 eV (0.5%), a wider cell (where the site was the same) by 0.01 eV (0.6%), and more held layers by 0.07 eV (3.3%), where the percentages are of those energies' mean size.", "method": "Plane-wave PAW DFT in our DFT code. rev-vdW-DF2 made the structures and vibrations, from starts that learned potentials proposed, and r²SCAN+rVV10, optB88-vdW and RPBE are single points on those structures. optB88-vdW is close kin to rev-vdW-DF2, so their agreement shows little, and RPBE has no dispersion, so it binds large fragments too weakly. A star marks what is adsorbed. Each fragment is alone in its cell on a clean face, where a film that grows is crowded and rough. Energies are electronic, with no zero-point energy unless they say so. The slab is Ru64, with its lowest 32 atoms held, in a cell of 1.02 nm² by 25 Å, with a dipole correction. Its k-mesh is 2×2 shifted for structures and 3×3 shifted for energies, which are extrapolated from a Gaussian smearing of 0.2 eV. Each energy had a search for lower electronic states. rev-vdW-DF2's also tested for a magnet, and the other methods have spin only where it found one. Wavenumbers are with the slab held still, so by the reduced mass the stretch of a bond to one of its atoms is too low, by up to about half where that atom is much the lighter. Reactants and products are each at their lowest found, and apart, from runs that aren't among those timed here. Atoms count as bonded within 1.22 times the sum of their covalent radii plus 0.1 Å, and hollows of different stacking aren't told apart.", "search": "The learned potential PET-MAD began 18 scans and 40 guesses with the bonds half made, and refined the lowest, which it also tried at 24 other places. Another learned potential climbed from 32 copies of the lowest tops. DFT tried 4 of the lowest paths, and a lower one may exist. Moves between sites and conformers are taken to be faster than the step. One calculator jumped between all these structures, which is the likely cause of any warning on its trajectory's energy.", "known_errors": ["Against 15 barriers of small molecules on Ru, Rh, Ir and NiAl, derived from measurements (three are those of functionals that match molecular beams, one of them RPBE), the mean absolute error was 0.41 eV (46% of the mean size) in rev-vdW-DF2, 0.50 (55%) in r²SCAN+rVV10, 0.35 (39%) in optB88-vdW and 0.16 (18%) in RPBE. On average rev-vdW-DF2 put the 7 from the gas 0.56 eV (77%) too low, the 5 splittings on the surface 0.29 eV (31%) too low and the 3 recombinations 0.28 eV (22%) too high. In rev-vdW-DF2, 29 differences between them of over 0.2 eV (0.87 on average) were 58% off, and 86% had the right sign. So rev-vdW-DF2 missed our pass mark (0.2 eV and 25%, with differences under 50% off and 85% right in sign). RPBE met it. Trends between faces are barely tested. No measured case had a halogen, a precursor or a large ligand, or was on Mo or a silicide.", "A random 162 steps were searched again on PET-MAD alone, about three times as hard and from another seed. In rev-vdW-DF2 its top was over 0.1 eV lower (about 14% of a typical barrier) in 24, and that much higher in 11. Only 10 of the lower ones were converged saddles that lead to the products, and those were at most 0.5 eV lower.", "As a test of the program alone, VASP made r²SCAN+rVV10 single points on the same structures for 1099 steps of smaller fragments without spin. Its barriers differed from our DFT code's by a mean 0.004 eV (0.6% of their mean size), and by at most 0.03."], "outcome": "The top is a saddle that was converged on DFT's forces, with a negative curvature along its mode. DFT relaxations from its two sides gave the structures before and after it. Those could stop at 0.05 eV/Å, so either may be a shelf and no true minimum.", "top_above_the_reactants_eV": {"rev-vdW-DF2": 0.03, "r²SCAN+rVV10": 0.04, "optB88-vdW": 0.04, "RPBE": 0.03, "range": "0.01 eV, of values near zero (0.01 eV without RPBE)"}, "reaction_energy_eV": {"rev-vdW-DF2": -0.14, "r²SCAN+rVV10": -0.12, "optB88-vdW": -0.12, "RPBE": -0.13, "range": "0.02 eV, 16% of their mean size (0.02 eV without RPBE)", "signs": "agree"}, "rates": {"about": "By transition-state theory, at kT/h over the highest in free energy of the top and the two sides, with no tunnelling, diffusion or count of equivalent paths. Where two fragments meet, a constant is per site, and is to be multiplied by both coverages. The adsorbate's atoms vibrate harmonically on a rigid slab, with imaginary modes and those under 50 cm⁻¹ raised to that, which understates the entropy of what is loosely bound.", "°C": [200, 300, 400], "forward": "In every method its free energy only falls, so it's at the theory's ceiling of kT/h, about 1e13 per s.", "backward": {"rev-vdW-DF2_zero_point_change_to_the_top_eV": -0.02, "rev-vdW-DF2_prefactor_over_the_top_at_300_°C_per_s": "1.2e+13", "log10_rate_constant_per_s": {"rev-vdW-DF2": [11.1, 11.5, 11.8], "r²SCAN+rVV10": [11.3, 11.7, 11.9], "optB88-vdW": [11.3, 11.6, 11.9], "RPBE": [11.2, 11.6, 11.9], "range": [0.2, 0.2, 0.1], "range_without_RPBE": [0.2, 0.2, 0.1]}}}, "in_rev-vdW-DF2": {"apart": {"SiH2N(C(CH3)(NCH3))(CH3)*": "N to 2 Ru; C to 1 Ru; N to 1 Ru; Si to 3 Ru; H to 1 Ru", "SiHN(C(CH3)(NCH3))(CH3)*": "N to 2 Ru; C to 1 Ru; N to 1 Ru; Si to 3 Ru", "H*": "H to 3 Ru"}, "along_the_path": {"before": {"eV_against_the_top_on_the_structures_mesh": -0.03, "parting_Si16–H17_Å": 1.77, "bonded": "N to 2 Ru; C to 1 Ru; N to 1 Ru; Si to 3 Ru; H to 1 Ru"}, "top": {"eV_against_the_top_on_the_structures_mesh": 0.0, "parting_Si16–H17_Å": 2.21, "bonded": "N to 2 Ru; C to 1 Ru; N to 1 Ru; Si to 3 Ru; H to 1 Ru"}, "after": {"eV_against_the_top_on_the_structures_mesh": -0.15, "parting_Si16–H17_Å": 3.08, "bonded": "N to 2 Ru; C to 1 Ru; N to 1 Ru; Si to 3 Ru; H to 3 Ru"}}, "at_the_top": {"bonds_to_the_slab_Å": {"N5–Ru(s)": [2.15, 2.16], "C6–Ru(s)": [2.16], "N11–Ru(s)": [2.16], "Si16–Ru(s)": [2.34, 2.37, 2.7], "H17–Ru(s)": [1.66]}, "own_bonds_Å": {"C1–N5": 1.48, "N5–C6": 1.4, "C6–C7": 1.52, "C6–N11": 1.46, "N11–C12": 1.48, "N11–Si16": 1.85, "Si16–H18": 1.51}, "bader_charge_e": -0.12, "bader_charges_e": {"C1": 0.29, "N5": -1.01, "C6": 0.56, "C7": 0.02, "N11": -1.29, "C12": 0.29, "Si16": 1.67}, "work_function_eV": {"clean": 5.3, "with_it": 4.05}, "d_band_centre_of_the_bonded_atoms_when_clean_eV": -1.46, "largest_move_of_a_slab_atom_Å": 0.2, "wavenumbers_cm-1": "361i 93 116 133 151 165 204 229 235 248 251 292 317 340 348 378 386 423 520 553 567 653 743 767 896 994 1014 1023 1065 1078 1101 1132 1166 1238 1350 1379 1381 1401 1410 1422 1427 1433 1440 1814 2047 2863 2904 2911 2929 2974 3002 3006 3007 3037", "structure_Å": "C1 0.00 0.00 2.72; H2 0.59 0.33 3.59; H3 -0.38 0.91 2.21; H4 -0.86 -0.60 3.05; N5 0.89 -0.73 1.80; C6 1.26 -2.04 2.18; C7 0.54 -2.70 3.33; H8 0.84 -3.75 3.41; H9 0.77 -2.20 4.29; H10 -0.55 -2.69 3.18; N11 2.70 -2.30 2.12; C12 3.50 -1.52 3.09; H13 3.20 -1.77 4.13; H14 3.35 -0.44 2.91; H15 4.56 -1.75 2.95; Si16 3.12 -4.09 1.87; H17 1.12 -4.99 1.57; H18 3.18 -4.65 3.27; Ru(s) 0.40 -2.10 0.20; Ru(s) 1.74 0.20 0.06; Ru(s) 3.10 -2.13 0.01; Ru(s) 1.65 -4.55 0.06; Ru(s) 4.52 -4.51 0.03"}}, "run_times": ["a search for a fragment's poses with the learned potential PET-MAD (82 atoms): 721 s on 16 vCPUs (Intel Xeon).", "a search for a step's saddles with the learned potential PET-MAD (82 atoms): 481 s on 16 vCPUs (AMD EPYC).", "rev-vdW-DF2 search for a saddle and its ends in our DFT code, with the learned potential PET-MAD choosing the steps, 2 runs (82 atoms): 742 to 1,239 s each on 16 vCPUs (Intel Xeon).", "rev-vdW-DF2 relaxation of a slab in our DFT code (64 atoms): 29 s on 16 vCPUs (AMD EPYC).", "rev-vdW-DF2 single point on a slab in our DFT code, with a search for lower electronic states, 3 runs (64 to 82 atoms): 18 to 542 s each on 16 vCPUs (AMD EPYC, Intel Xeon).", "r²SCAN+rVV10 single point on a slab in our DFT code, with a search for lower electronic states, 2 runs (64 to 82 atoms): 115 to 175 s each on 16 vCPUs (AMD EPYC).", "optB88-vdW single point on a slab in our DFT code, with a search for lower electronic states, 2 runs (64 to 82 atoms): 35 to 211 s each on 16 vCPUs (AMD EPYC, Intel Xeon).", "RPBE single point on a slab in our DFT code, with a search for lower electronic states, 2 runs (64 to 82 atoms): 31 to 105 s each on 16 vCPUs (AMD EPYC, Intel Xeon).", "searches for saddles and their ends with a learned potential, and not DFT (82 atoms): 22 s on one shared H100.", "rev-vdW-DF2 force constants of an adsorbate by finite differences in our DFT code, 3 runs (82 atoms): 546 to 2,653 s each on 16 vCPUs (AMD EPYC, Intel Xeon)."]}